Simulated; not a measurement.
{"formula": "Cs3KH4", "space_group": "Cmmm", "property": "spin–orbit splittings at the band edges", "method": {"name": "r²SCAN with spin–orbit coupling", "program": "dft", "known_error": "In our tests on 11 semiconductors with no atom heavier than tellurium, r²SCAN's split-off energies were typically 5% under the measured ones (in Carrier and Wei, arXiv:cond-mat/0403409), while its gaps are usually too narrow, and its spin splittings have had only one test against measurement (Sakano et al., arXiv:1205.3005)."}, "notes": ["The bands, and so the gap, were made self-consistent with spin–orbit coupling, with no atom moved.", "The crystal has an inversion, which with time reversal keeps every level twofold, so no band's spins are split.", "Coordinates of k are in the reciprocal axes of the conventional cell.", "The remaining notes are on the crystal's structure and ground state.", "The gap in r²SCAN+rVV10 is typically 20 to 30% too narrow, by our tests."], "structure": {"cell": {"a": 8.731, "b": 12.285, "c": 4.314}, "sites": [["Cs", "2a", 0, 0, 0], ["Cs", "4f", 0.25, 0.25, 0.5], ["K", "2b", 0.5, 0, 0], ["H", "4h", 0.268, 0, 0.5], ["H", "4i", 0, 0.2603, 0]], "relaxed_in": "r²SCAN+rVV10", "starting_structure": "a calculated one from the Alexandria database"}, "values": {"r²SCAN_gap_without_the_coupling_eV": 2.42, "r²SCAN_gap_with_the_coupling_eV": 2.42, "valence_top_at": "zone-boundary point k = (0, 1, 0.5)", "conduction_bottom_at": "Γ", "valence_spin_splitting_meV": 0, "valence_spin_splitting_coefficient_α_eV_Å": 0, "conduction_spin_splitting_meV": 0, "conduction_spin_splitting_coefficient_α_eV_Å": 0}, "ground_state": {"method": "r²SCAN+rVV10", "program": "dft", "energy_above_hull_meV_per_atom": 22, "magnetic_order": "none"}, "notes_on_the_results": {"notes": ["Without the coupling, neither edge is a threefold level that lies clear of the other bands, so no split-off energy is given."]}, "run_times": {"this_property": ["r²SCAN single point, 2 runs (8 atoms): 9 s (54 k-points) and 13 s (180 k-points) on 4 vCPUs (Intel Xeon).", "r²SCAN single point with band energies, 2 runs (8 atoms, 54 k-points): 13 s (bands at 21 k-points) and 18 s (bands at 72 k-points) on 4 vCPUs (Intel Xeon).", "r²SCAN+SOC single point with band energies (8 atoms, 54 k-points, with a search for the band edges over many further k-points): 11 s on 16 vCPUs (Intel Xeon).", "Together these used 6.5 vCPU-minutes."]}}